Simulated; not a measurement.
{"formula": "C6H5NO5S", "space_group": "P-1", "property": "relaxed structure and formation energy", "method": {"name": "r²SCAN+rVV10", "program": "dft", "known_error": "On molecular and organic crystals with hydrogen in our tests, none with a Hubbard U, it put 14 formation energies 0.1 eV per atom below their measured enthalpies, and made volumes 5% too small, on average. Its competing phases and elements may have used any of our builds. Put on one zero, their energies agreed within 0.13 meV per atom in nine of ten, but about one magnetic run in fifty ended in another state."}, "notes": ["The hull is built from a list of measured and predicted phases of these elements, in the same method. Most of those were relaxed by a learned potential and then loosely by DFT, which in a few left the potential's cell as it was.", "The formation energy leaves out zero-point energy, which matters with so much hydrogen, and in our tests those of compounds rich in N–H bonds lay 0.06 to 0.19 eV per atom below their measured enthalpies.", "The cohesive energy is relative to free atoms, and not to free molecules.", "An organic compound can lie far above the hull and still keep, since its bonds change only over high barriers.", "The groups are judged by their atoms' distances, and leave out bonds to metals.", "A label such as C1 counts that element's sites, in the structure's order.", "The formation energy is relative to graphite, H₂ molecules, O₂ molecules, N₂ molecules and orthorhombic S₈.", "Our list of phases has no other structure of this formula, so none was compared.", "In a crystal of molecules, the gap in r²SCAN+rVV10 was typically 35 to 45% narrower than by G₀W₀ in our tests."], "structure": {"cell": {"a": 6.721, "b": 7.773, "c": 8.622, "alpha": 61.34, "beta": 84.53, "gamma": 65.39}, "sites": [["C", "2i", 0.0962, 0.1975, 0.2693], ["C", "2i", 0.0911, 0.471, 0.3218], ["C", "2i", 0.1278, 0.4017, 0.7498], ["C", "2i", 0.1241, 0.6803, 0.8044], ["C", "2i", 0.2359, 0.4801, 0.8103], ["C", "2i", 0.2507, 0.7532, 0.875], ["H", "2i", 0.1892, 0.5174, 0.3732], ["H", "2i", 0.2126, 0.2448, 0.7572], ["H", "2i", 0.2242, 0.879, 0.0282], ["H", "2i", 0.3543, 0.1849, 0.3875], ["H", "2i", 0.4077, 0.3842, 0.8663], ["O", "2i", 0.1201, 0.8184, 0.3775], ["O", "2i", 0.1415, 0.8299, 0.9793], ["O", "2i", 0.3373, 0.9437, 0.1395], ["O", "2i", 0.4365, 0.7318, 0.8425], ["O", "2i", 0.4476, 0.8516, 0.4389], ["N", "2i", 0.1925, 0.2771, 0.3307], ["S", "2i", 0.2664, 0.9248, 0.3104]], "relaxed_in": "r²SCAN+rVV10", "before_relaxation": {"source": "a measured one from the Crystallography Open Database", "space_group": "P-1", "cell": {"a": 6.762, "b": 7.84, "c": 8.797, "alpha": 63.61, "beta": 85.35, "gamma": 65.39}, "sites": [["C", "2i", 0.1011, 0.1925, 0.2745], ["C", "2i", 0.1021, 0.4653, 0.3234], ["C", "2i", 0.1117, 0.408, 0.7497], ["C", "2i", 0.1158, 0.6841, 0.8009], ["C", "2i", 0.2215, 0.4856, 0.8103], ["C", "2i", 0.2453, 0.7561, 0.8722], ["H", "2i", 0.1789, 0.5132, 0.3655], ["H", "2i", 0.1818, 0.273, 0.7587], ["H", "2i", 0.224, 0.856, 0.023], ["H", "2i", 0.3331, 0.1951, 0.3814], ["H", "2i", 0.3677, 0.4029, 0.8577], ["O", "2i", 0.1188, 0.8247, 0.3779], ["O", "2i", 0.1397, 0.8315, 0.9742], ["O", "2i", 0.3366, 0.9322, 0.153], ["O", "2i", 0.4282, 0.7306, 0.8425], ["O", "2i", 0.4443, 0.8567, 0.4372], ["N", "2i", 0.1994, 0.2726, 0.3338], ["S", "2i", 0.2665, 0.9231, 0.3148]]}}, "values": {"formation_energy_eV_per_atom": -0.554, "energy_above_hull_meV_per_atom": 213, "cohesive_energy_eV_per_atom": 5.0, "band_gap_eV": 3.58, "gap_is_direct": false, "least_direct_gap_eV": 3.61, "density_g_per_cm3": 1.89, "volume_Å3_per_atom": 9.9, "magnetic_order": "none", "covalent_groups_of_non_metals_per_formula_unit": {"C6H5NO5S": 1}, "dimensions_of_bonding": 0, "is_polar": false, "nearest_neighbours_Å": {"H–O": 1.0, "H–N": 1.03, "C–H": 1.08, "C–O": 1.21, "C–N": 1.34, "C–C": 1.38, "O–S": 1.45}, "neighbours": {"C1": "1 N at 1.34 Å, 1 C at 1.39 Å (N–C–C 119°) and 1 S at 1.81 Å", "C2": "1 H at 1.08 Å, 1 N at 1.34 Å and 1 C at 1.38 Å (N–C–C 119°)", "C3 and C5": "1 H at 1.08 Å and 2 C at 1.38 to 1.40 Å (C–C–C 119 to 121°)", "C4": "3 C (1 at 1.39, 1 at 1.40 and 1 at 1.50 Å)", "C6": "2 O at 1.21 and 1.31 Å (126° apart) and 1 C at 1.50 Å", "H1, H2 and H5": "1 C at 1.08 Å", "H3": "1 O at 1.00 Å, facing 1 O at 1.63 Å (O–H···O 170°)", "H4": "1 N at 1.03 Å, facing 1 O at 1.94 Å (N–H···O 139°)", "O1, O3 and O5": "1 S at 1.45 to 1.46 Å", "O2": "1 H at 1.00 Å and 1 C at 1.31 Å", "O4": "1 C at 1.21 Å", "N": "1 H at 1.03 Å and 2 C at 1.34 Å (C–N–C 124°)", "S": "3 O (2 at 1.45 and 1 at 1.46 Å) and 1 C at 1.81 Å"}, "lowest_mixture_of_other_formulas": [{"formula": "NH4HCO3", "space_group": "Pccn", "share_of_atoms": 0.556, "formation_energy_eV_per_atom": -0.965, "structure_is_from": "the Materials Project"}, {"formula": "C", "share_of_atoms": 0.222}, {"formula": "CO2", "space_group": "Pa-3", "share_of_atoms": 0.167, "formation_energy_eV_per_atom": -1.384, "structure_is_from": "the Materials Project"}, {"formula": "S", "share_of_atoms": 0.056}], "energy_above_that_mixture_meV_per_atom": 213}, "measured": ["Measured at an unlisted temperature: a = 6.762 Å, b = 7.840 Å, c = 8.797 Å, α = 63.61°, β = 85.35° and γ = 65.39° (Kouroulis et al., Dalton Transactions, 2009; COD 7002947). The relaxed volume is 5.4% smaller. In the measured cell, the relaxed fractional coordinates put every atom but H within 0.12 Å of its measured place, and every H within 0.25 Å. A measured place of H is often rough, above all where it was found with X-rays, which hardly see H and put it too near the atom that it is bonded to.", "Measured: volume 10.46 Å³/atom (293 K, diffraction)."], "notes_on_the_results": {"notes": ["DFT reaches this structure both by itself and after a learned potential has taken the relaxation's first steps. No distortion of lower symmetry was looked for, except any that an order of spins or orbitals brings, so the crystal may be unstable against one.", "Its volume ends 5% smaller than in the measured structure from which it began. The calculation leaves out thermal and zero-point expansion.", "The strongest bonds, judged by their lengths, form separate C₆H₅O₅NS groups, and the shortest contact between those is H–O at 1.63 Å. Between atoms other than H it is O–O at 2.63 Å.", "The relaxed crystal is itself among the listed phases, and the Materials Project or the COD lists a sample in its space group.", "No moments survive from a start with parallel spins.", "The band gap is indirect, from a point near k = (0.59, 0.32, −0.12) to a point near k = (0.28, 0.28, 0.54). The least direct gap lies at the zone-boundary point k = (0.5, 0, −0.5). Here k is in the reciprocal axes of the conventional cell."]}, "run_times": {"relaxation_and_ground_state": ["The learned potential PET-MAD, first guess at the structure, which DFT may not use (36 atoms): 24 s on 4 vCPUs (AMD EPYC).", "r²SCAN+rVV10 single point, 2 runs (36 atoms, 36 k-points, spin-polarised): 12 to 14 s each on 16 vCPUs (AMD EPYC).", "r²SCAN+rVV10 relaxation, 5 runs (36 atoms): from 6 s (36 k-points, 2 steps) to 25 s (36 k-points, 13 steps) on 16 vCPUs (AMD EPYC), summing to 70 s.", "r²SCAN+rVV10 single point with band energies, 2 runs (36 atoms, 36 k-points): 11 s (bands at 52 k-points) and 21 s (bands at 126 k-points) on 16 vCPUs (AMD EPYC).", "Together these used 36 vCPU-minutes."]}}